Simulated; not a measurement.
{"formula": "Ca3FeScSi3O12", "space_group": "Ia-3", "property": "magnetic ground state among collinear orders", "method": {"name": "r²SCAN+U (U = 2.5 eV on Fe)", "program": "dft", "known_error": "On oxides and halides with a U in our tests, it told rightly whether a magnet has a net moment or is an antiferromagnet in 158 of 184, missed measured ordered moments by 0.3 μB on average, and gave an order to 10 of 11 that really have none. Its competing phases and elements may have used any of our builds. Put on one zero, their energies agreed within 0.13 meV per atom in nine of ten, but about one magnetic run in fifty ended in another state."}, "notes": ["The moments are spins alone, and a site's is that within a sphere whose radius is about 0.4 of its atom's shortest bond.", "A label such as O1 counts that element's sites, in the structure's order.", "In our tests on oxides, the gap in r²SCAN with a U missed measured ones by 0.5 eV on average, and was about as often too wide as too narrow."], "caution": "Some of these results are doubtful; see the notes after them.", "structure": {"cell": {"a": 12.156}, "sites": [["Ca", "24d", 0.1251, 0, 0.25], ["Fe", "8a", 0, 0, 0], ["Sc", "8b", 0.25, 0.25, 0.25], ["Si", "24d", 0.3767, 0, 0.25], ["O", "48e", 0.0383, 0.0485, 0.656], ["O", "48e", 0.0916, 0.1991, 0.2914]], "relaxed_in": "r²SCAN+U (U = 2.5 eV on Fe)", "starting_structure": "a calculated one from the Materials Project"}, "values": {"magnetic_order": "antiferromagnetic", "kind_of_order_is_decided_in_this_method": true, "net_moment_μB_per_formula_unit": 0.0, "site_moments_μB": {"Fe": [4.08, -4.08], "O1": [0.07, -0.07]}, "list_of_orders": [{"order": "the ground state's order (spins opposed in all of the Fe–Fe pairs at 6.08 Å)", "energy_meV_per_magnetic_atom": -4.4}, {"order": "spins opposed in 2/3 of the Fe–Fe pairs at 6.08 Å", "energy_meV_per_magnetic_atom": -3.0}, {"order": "spins opposed in half of the Fe–Fe pairs at 6.08 Å", "energy_meV_per_magnetic_atom": -2.2}, {"order": "spins opposed in 1/3 of the Fe–Fe pairs at 6.08 Å", "energy_meV_per_magnetic_atom": -1.5}, {"order": "parallel spins", "energy_meV_per_magnetic_atom": 0}]}, "ground_state": {"method": "r²SCAN+U", "program": "dft", "energy_above_hull_meV_per_atom": 2}, "notes_on_the_results": {"notes": ["By their coarse meshes of k-points, the list's energies can be several meV off.", "Spins are opposed in all of the Fe–Fe pairs at 6.08 Å and in none at 8.60 Å. The spins form alternating (111) layers, 3.5 Å apart. With its spins parallel, the net moment is 5.00 μB per formula unit, which counts the spin outside the spheres too.", "This is the lowest state found from six collinear starts. The list's distances and energies, per Fe, are from rougher runs with fewer k-points, on the structure relaxed from parallel spins. With the full k-points, and relaxed only where that promised a gain, this state lies 4.4 meV per Fe below parallel spins. Relaxing this order promised next to no gain, so its structure is the one to which the parallel start relaxed. The list leaves out the state without moments, which lies at +3023."]}}